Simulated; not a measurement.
{"formula": "MnSc2CrO6", "space_group": "P2_1/c", "property": "a calculation that gave no result", "of": {"calculation": "magnetocrystalline anisotropy", "settings": {"functional": "r2SCAN", "self-consistent": false}}, "method": {"name": "magnetocrystalline anisotropy, for the crystal as relaxed in r²SCAN+U (U = 1.7 eV on Mn and 1 eV on Cr)", "program": "dft"}, "notes": ["The remaining notes are on the crystal's structure and ground state.", "In our tests on oxides, the gap in r²SCAN with a U missed measured ones by 0.5 eV on average, and was about as often too wide as too narrow.", "r²SCAN+U can choose the wrong magnetic order, or give one to a crystal that really has none."], "structure": {"cell": {"a": 4.953, "b": 5.276, "c": 9.461, "beta": 123.51}, "sites": [["Cr", "2a", 0, 0, 0], ["Mn", "2d", 0.5, 0, 0.5], ["Sc", "4e", 0.226, 0.068, 0.7566], ["O", "4e", 0.1123, 0.1982, 0.4147], ["O", "4e", 0.24, 0.7015, 0.4295], ["O", "4e", 0.382, 0.0728, 0.2322]], "relaxed_in": "r²SCAN+U (U = 1.7 eV on Mn and 1 eV on Cr)", "starting_structure": "a guess, made by putting other elements into a known structure and scaling its cell"}, "ground_state": {"method": "r²SCAN+U", "program": "dft", "energy_above_hull_meV_per_atom": 39, "magnetic_order": "antiferromagnetic"}, "notes_on_the_results": {"notes": ["The anisotropy is not settled, since the spins' response to spin–orbit coupling comes out unstable. An unstable response may be the method's fault, or the calculated collinear order may be no minimum."]}, "run_times": {"this_calculation": ["r²SCAN single point with force-theorem magnetic anisotropy, stopped by an error, 3 runs (20 atoms, 60 k-points, spin-polarised): 47 to 77 s each on 16 vCPUs (AMD EPYC), summing to 3.0 min."]}}